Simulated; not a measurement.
{"formula": "NbIr6Zn5", "space_group": "Cmmm", "property": "optical response and colour of a metal", "method": {"name": "r²SCAN", "program": "dft", "known_error": "In our tests on 21 metals, its reflectance near 633 nm missed the measured one by 4 percentage points in the median, but by 19 to 28 in copper, TiN and AuAl₂, and in an earlier test by 38 in VN."}, "notes": ["The spectrum is that of independent particles, without local fields or spin–orbit coupling. The free electrons' damping isn't calculated, but taken as 0.1 eV. The transitions between bands are smeared by 0.1 eV, and their lifetimes, which would smooth peaks and dips, are left out.", "A reflectance is a flat surface's at normal incidence, and the colour is that of its mirror reflection in daylight. They and ε are means over polarisations. The film is free-standing and has that mean ε, and the sunlight is AM1.5G. The sphere is far smaller than the wavelength, and a value for a range is a mean over photon energy. The dip is the lowest clear local minimum from 390 to 750 nm, and its place is only rough.", "The lowest plasmon is taken as the first energy at which ε₁ rises through zero with an ε₂ under 2, or under 5 if that zero is sharp. The strongest peak of energy loss can lie far higher. Over 8 eV ε₁ often grazes zero, so the plasmon can be many eV wide, and another zero could have counted. Its energy hasn't been tested against measurement."], "structure": {"cell": {"a": 4.298, "b": 12.835, "c": 6.073}, "sites": [["Nb", "2a", 0, 0, 0], ["Ir", "4l", 0, 0.5, 0.2554], ["Ir", "8n", 0, 0.1684, 0.2531], ["Zn", "2d", 0, 0, 0.5], ["Zn", "4i", 0, 0.3333, 0], ["Zn", "4j", 0, 0.3347, 0.5]], "relaxed_in": "r²SCAN", "starting_structure": "a calculated one from the Alexandria database"}, "values": {"unscreened_plasma_energy_of_free_electrons_eV": 5.23, "least_unscreened_plasma_energy_over_polarisations_eV": 4.95, "polarisation_of_plasmon_and_onset": "along a", "lowest_plasmon_eV": 19.74, "interband_onset_eV": null, "reflectance_percent": {"450 nm": 52, "550 nm": 49, "633 nm": 48, "650 nm": 48}, "permittivity_at_633_nm": {"ε1": 7.5, "ε2": 19}, "dip_in_reflectance": {"wavelength_nm": 670, "reflectance_percent": 48}, "interband_ε2": {"0.5 eV": 43, "0.75 eV": 28, "1 eV": 18, "1.25 eV": 15, "1.5 eV": 18, "2 eV": 19, "3 eV": 21, "5 eV": 8.4}, "colour_CIELAB": {"L*": 76, "a*": 0, "b*": -3, "C*": 3}, "sunlight_absorbed_by_an_opaque_piece_percent": 44, "daylight_through_a_10_nm_film_percent": 22, "width_of_hyperbolic_range_eV": 0.0, "absorption_of_a_small_sphere_in_water_um2_per_um3": {"400 to 700 nm": 10, "700 to 1350 nm": 6.7}, "mean_interband_ε2_from_800_to_2500_nm": 22}, "ground_state": {"method": "r²SCAN", "program": "dft", "energy_above_hull_meV_per_atom": 63, "magnetic_order": "none"}, "notes_on_the_results": {"notes": ["The free electrons' plasma energy is 5.23 eV (5.7 along a, 5.0 along b and 4.9 along c). The plasmon is given for light polarised along a, where the crystal conducts best. That polarisation's ε₁ first rises through zero at 1.30 eV, but with an ε₂ of 17 that is too damped to count as a plasmon. The lowest zero that is sharp, or has little loss, is the plasmon at 19.74 eV.", "Up to 8 eV, the mean ε₂ of the transitions between bands has a local peak of 22 at 2.8 eV. For light polarised along a, the ε₂ of the transitions between bands is already over 1 at 0.3 eV, the lowest energy that is looked at, so no onset is given. A clear window, in which it stays under 1 just above the plasmon, is looked for only where the plasmon lies under 5 eV.", "At 633 nm, depending on the polarisation, it reflects 47% along a, 50% along b and 47% along c, a contrast of 4 points by the unrounded values.", "The absorption of a small sphere of it in water has no strong, clear peak between 0.5 and 5 eV, but rises to 61 μm² per μm³ by 5 eV. The sphere's plasmon needs ε₁ near −3.5 and a small ε₂.", "From 6.90 eV to 7.35 eV, ε₁ is negative for one polarisation and positive for another, and that is the widest of several such stretches. But to count as hyperbolic it has to be larger in size than ε₂ in both, and no such range is 0.05 eV wide. Within that stretch it comes nearest at 7.16 eV, where ε is −0.33 + 5.9i along a, −0.70 + 5.7i along b and 0.47 + 6.2i along c."]}, "run_times": {"this_property": ["r²SCAN single point with independent-particle optics (12 atoms, 360 k-points, 180-point k-mesh for the optics, 177 bands, k·p interpolation between the k-points): 4.0 min on 4 vCPUs (Intel Xeon)."]}}